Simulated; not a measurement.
{"formula": "CaMn2Ga9", "space_group": "P6/mmm", "property": "magnetic ordering temperature, exchange couplings and magnons", "method": {"name": "r²SCAN linear response, with a classical Monte Carlo", "program": "The DFT code and UppASD 6.0.2"}, "notes": ["The spins are turned slightly, with all the electrons free to relax, and the energy is mapped on E = −Σ J e·e over pairs of unit vectors, so a positive J favours parallel spins.", "The Curie–Weiss temperature is much rougher than an ordering temperature, and can have the wrong sign where couplings compete.", "A coupling's neighbours are the number of such pairs that an atom of its first site has, on average.", "The remaining notes are on the crystal's structure and ground state.", "r²SCAN can give a metal moments that are too large, or that the real one lacks, and can choose the wrong order."], "caution": "Some of these results are doubtful; see the notes after them.", "structure": {"cell": {"a": 8.115, "c": 3.712}, "sites": [["Ca", "1a", 0, 0, 0], ["Mn", "2c", "1/3", "2/3", 0], ["Ga", "3f", 0.5, 0, 0], ["Ga", "6m", 0.2024, 0.4048, 0.5]], "relaxed_in": "r²SCAN", "starting_structure": "a calculated one from the Alexandria database"}, "values": {"neel_temperature_K": 532, "mean_field_temperature_K": 607, "curie_weiss_temperature_K": -202, "model_keeps_the_order": true, "magnon_bandwidth_meV": 331, "fastest_magnon_speed_km_per_s": 88, "mean_spins_with_what_they_induce_μB": {"Mn": 1.87}, "chief_couplings": [{"pair": "Mn–Mn", "distance_Å": 3.71, "neighbours": 2, "spins": "parallel", "J_meV": 17.4}, {"pair": "Mn–Mn", "distance_Å": 4.69, "neighbours": 3, "spins": "opposed", "J_meV": -6.6}, {"pair": "Mn–Mn", "distance_Å": 5.98, "neighbours": 6, "spins": "opposed", "J_meV": -3.2}, {"pair": "Mn–Mn", "distance_Å": 7.42, "neighbours": 2, "spins": "parallel", "J_meV": -5.7}, {"pair": "Mn–Mn", "distance_Å": 8.78, "neighbours": 6, "spins": "opposed", "J_meV": -6.9}, {"pair": "Mn–Mn", "distance_Å": 8.92, "neighbours": 12, "spins": "parallel", "J_meV": 5.3}, {"pair": "Mn–Mn", "distance_Å": 11.0, "neighbours": 12, "spins": "parallel", "J_meV": -3.1}]}, "ground_state": {"method": "r²SCAN", "program": "dft", "energy_above_hull_meV_per_atom": 109, "magnetic_order": "antiferromagnetic"}, "notes_on_the_results": {"notes": ["In this calculation it is a metal.", "All of one atom's couplings add up to: Mn +157 meV. In such a sum each counts as positive where it favours this order. The model fades them out between 12 and 24 Å, and each sum is of the faded ones, though the chief couplings are given whole. In the model, parallel spins lie 104 meV per spin above this order, with the structure held.", "In the model this order is stable against every small turn, so no spiral, canting or other order lies lower.", "Couplings that oppose this order cancel 33% of those that favour it. The Monte Carlo's figure is sensitive to errors in that share.", "The magnons are from linear spin-wave theory without anisotropy. The higher magnons would be broadened by the electrons' spin flips.", "The response is on a k-mesh of 468 points, with a smearing of 0.1 eV.", "A metal's distant couplings converge slowly. In our test on 142 metals of up to 16 atoms, by the force theorem, a k-mesh 1.5 times as fine, with the couplings faded out by 36 Å, changed the mean-field temperature by a median 1%. It changed those stiffnesses and magnon speeds that we would give as values by a median 3%, and one in ten by over 14%, and it reversed the order's stability against small turns in 9 of the metals."]}, "run_times": {"this_property": ["r²SCAN single point (12 atoms, 128 k-points, spin-polarised, light settings): 17 s on 4 vCPUs (Intel Xeon).", "r²SCAN single point with exchange couplings (12 atoms, 468 k-points, spin-polarised): 4.2 min on 16 vCPUs (Intel Xeon).", "UppASD, classical Heisenberg Monte Carlo temperature scan with the model's ground state and spin waves (2 spins and 540 couplings per cell, supercells of some thousands of spins): 4.6 min on 2 vCPUs (AMD EPYC).", "Together these used 77 vCPU-minutes."]}}